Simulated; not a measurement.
{"formula": "Ce2AlGe6", "space_group": "C2/m", "property": "Bader charges", "method": {"name": "r²SCAN, with Bader's analysis of the density", "program": "our DFT code", "known_error": "In our tests on over 100 crystals, our DFT code's and VASP's mean charges of an element differed by 0.01 e in the median, and by about 0.3 e at most, in perchlorates, where our DFT code's match a calculation with all the electrons."}, "notes": ["Sites are numbered by element in the order of the structure's list, and are given only where an element's atoms differ by 0.05 e or more.", "A Bader charge is not an oxidation state: in a salt it's usually smaller, and in an alloy it also counts how the atoms share the space.", "Our own script averages the atoms' charges, and gives any maximum of the density on a bond between two like atoms of a non-metal or metalloid to those atoms.", "Electrons between the atoms, as in an electride, count as an atom's unless the density has a maximum there.", "The remaining notes are on the crystal's structure and ground state.", "r²SCAN leaves the 4f electron of trivalent Ce at the Fermi level, which can make an insulator a metal. A partly filled 4f shell has several states in r²SCAN, and a calculation can end in one that is up to 0.1 eV per atom above the lowest.", "r²SCAN can give a metal moments that are too large, or that the real one lacks, and can choose the wrong order."], "caution": "The crystal's structure or ground state is in some doubt; see the notes after the results.", "values": {"mean_charges_e": {"Ce": 1.41, "Al": 1.62, "Ge": -0.74}, "charges_of_unlike_sites_e": {"Ge1": -0.6, "Ge2": -1.3, "Ge3": -0.84, "Ge4": -0.6, "Ge5": -0.54}, "mean_basin_volumes_Å3": {"Ce": 21.6, "Al": 8.9, "Ge": 23.4}}, "structure": {"cell": {"a": 8.365, "b": 8.759, "c": 10.72, "beta": 101.49}, "sites": [["Ce", "8j", 0.0858, 0.2483, 0.3362], ["Al", "4i", 0.1993, 0, 0.8029], ["Ge", "4i", 0.0697, 0, 0.1134], ["Ge", "4i", 0.1462, 0, 0.5624], ["Ge", "4i", 0.3622, 0, 0.4192], ["Ge", "4i", 0.4893, 0, 0.114], ["Ge", "8j", 0.22, 0.2874, 0.8861]], "relaxed_in": "r²SCAN", "starting_structure": "a calculated one from the Materials Project"}, "ground_state": {"method": "r²SCAN", "program": "our DFT code", "energy_above_hull_meV_per_atom": 0, "magnetic_order": "antiferromagnetic", "kind_of_order_is_decided_in_this_method": false}, "notes_on_the_results": {"notes": ["The remaining notes are on the crystal's structure and ground state.", "The magnetic order is undecided, since the lowest states are too close to rank with confidence."]}, "run_times": {"this_property": ["Our DFT code, r²SCAN single point with Bader charges (36 atoms, 120 k-points, spin-polarised): 11 min on 32 vCPUs (Intel Xeon)."]}}